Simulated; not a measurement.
{"formula": "LaAlO3", "space_group": "R-3c", "property": "point defect", "of": {"defect": "interstitial La"}, "method": {"name": "HSE06 supercell at one k-point, with the atoms relaxed from where r²SCAN left them after a search in PBEsol, and corrected for its size, with r²SCAN's changes of energy in a larger supercell of 200 atoms", "program": "VASP 6.6.1, with our DFT code for the band gap and the permittivities, and pydefect 0.10.1 for the correction", "known_error": "This sort of defect wasn't checked systematically, but donors' levels deeper than 0.1 eV were 0.3 eV from measured ones on average, and anion vacancies' 0.5 eV; those tests had no larger supercell and no relaxation in the hybrid."}, "notes": ["Charges from +3 to −1 were calculated, in a supercell of 80 atoms whose images lie 10.7 Å apart. There, at one mean-value k-point, away from Γ, VASP relaxed 20 defect structures with PBEsol, and then, with r²SCAN, the best at each charge that the defect held. A relaxation stops, often at its first step in the second functional, once it is predicted to gain under 4 meV more in the first or 8 meV in the second, and that gain is counted. One that runs out of steps may have up to 50 meV left. The size correction (after Kumagai and Oba) uses a static permittivity of 26 to 29 by axis.", "The remaining notes are on the crystal's structure and ground state.", "The gap in r²SCAN is typically 20 to 30% too narrow, by our tests."], "caution": "Some of these results are doubtful; see the notes after them.", "structure": {"cell": {"a": 5.368, "c": 13.11}, "sites": [["La", "6a", 0, 0, 0.25], ["Al", "6b", 0, 0, 0], ["O", "18e", 0.4704, 0, 0.25]], "relaxed_in": "r²SCAN", "starting_structure": "a measured one from the Crystallography Open Database"}, "values": {"host_band_gap_eV": 5.43, "stable_charges": [3, 2, 0], "transition_levels": [{"charges": "+3/+2", "above_valence_band_eV": 4.01, "below_conduction_band_eV": 1.43}, {"charges": "+2/0", "above_valence_band_eV": 4.88, "below_conduction_band_eV": 0.55}], "capture_of_a_carrier": {"charge_before": 2, "captures": "hole", "zero_phonon_line_eV": 4.01, "relaxation_energy_eV": 0.35, "mean_phonon_energy_meV": 76, "huang_rhys_factor": 4.6, "classical_barrier_to_nonradiative_capture_eV": 9.42, "emission_peak_if_radiative_eV": 3.65, "emission_width_at_300_K_eV": 0.41}}, "ground_state": {"method": "r²SCAN", "program": "our DFT code", "energy_above_hull_meV_per_atom": 0, "magnetic_order": "none"}, "notes_on_the_results": {"notes": ["VASP then relaxed the perfect cell and five of the defect's structures in HSE06, on the same lattice. The perfect cell's atoms moved by up to 0.03 Å, which gained 0.05 eV, and the defect's structures were given the same moves beforehand. The valence-band top is the perfect cell's highest level, moved by r²SCAN's step from its k-point to the true top. The gap of 5.43 eV is HSE06's by our DFT code on r²SCAN's structure, plus the 0.12 eV by which relaxing widened it at the cell's k-point.", "With r²SCAN, VASP also relaxed the states that are stable or nearly so in a larger supercell, of 200 atoms whose images lie 14.2 Å apart, and corrected them likewise. That changed their energies by −0.26 eV at +3, −0.23 eV at +2, −0.14 eV at +1, −0.71 eV at 0 and −0.77 eV at −1. HSE06 wasn't run in that cell, and its energies at those charges are given the same changes. A still larger cell might move a level by up to as much again, either way.", "As the Fermi level rises through the gap, the defect's charge goes from +3 to +2, then 0. (+3/+2) lies 4.01 eV above the valence-band top and 1.43 eV below the conduction-band bottom. (+2/0) lies 4.88 eV above the valence-band top and 0.55 eV below the conduction-band bottom. It takes more than one electron at once (negative U), and there the charge +1 lies 0.22 eV higher. No negative state was found to be stable in the gap (though the crossing (0/−1) lies only 0.07 eV inside the conduction band).", "Counting from the valence-band top, the study from r²SCAN's energies, in HSE06's gap of 5.31 eV on r²SCAN's structure, has (+3/+2) at 3.97 eV; (+2/0) at 4.83 eV.", "At a charge of +3, it has 6 O at 2.19 to 2.66 Å and 1 La at 2.54 Å, and one La atom has moved 1.3 Å away from it. At a charge of +2, with one unpaired electron and 84% of the atoms' spin on four La, it has 6 O at 2.21 to 2.68 Å and 1 La at 2.56 Å, and one La atom has moved 1.3 Å away from it. At a charge of 0, with one unpaired electron and 65% of the atoms' spin on two La, it has 4 O at 2.17 to 2.50 Å, 1 La at 2.50 Å and 1 Al at 2.50 Å, and one La atom has moved 0.8 Å away from it.", "The defect's own relaxation in HSE06 gained 0.07 eV at +3, 0.06 eV at +2, 0.06 eV at +1, 0.06 eV at 0 and 0.07 eV at −1.", "At a charge of +2 the defect can capture a hole from the valence-band top, which frees 4.01 eV. The atoms then move, by 0.8 amu^½ Å in mass-weighted distance, and give 0.35 eV to phonons, so the emission peaks at 3.65 eV. Of that relaxation, 0.22 eV is the correction for the cell's size, mostly for the ions' polarisation beyond it. The motion and its forces are only those within the cell. By the forces that set off that motion, the phonons' mean energy is 76 meV, and so the Huang–Rhys factor is 4.6. That makes the band 0.39 eV wide at half its height in the cold, and 0.41 eV at 300 K. The two states' parabolas cross 9.4 eV up, which is the classical barrier to capture without light. Any error in HSE06's gap passes into these energies. Stiff modes rule the phonons' mean energy, so the Huang–Rhys factor is a lower bound. In our one test, HSE06 put the emission of C in GaN 0.6 eV too low.", "At a charge of +1 at least one starting structure didn't settle, or rearranged the whole cell, and is left out. Where La has a partly filled d or f shell, its levels are less sure, since its starting structures and spins come from semilocal functionals, and a hybrid too can misplace such a shell. Much of the conduction-band bottom lies on La, whose 4f levels r²SCAN misplaces, so the defect's levels are less sure than usual.", "Each charge's spin was chosen at a k-point that splits degenerate levels, and in PBEsol unless another came close there, so a higher one may be the true one. Only its likeliest places were calculated, so a lower one may have been missed. At a charge of 0 and −1 the larger supercell changed the energy by far more than is usual, so the two cells may have relaxed to different structures, and the energies and levels there are less sure. Only the nearest neighbours are listed, so longer bonds may be left out.", "HSE06 often makes so wide a gap too narrow, by a few tenths of an eV or, in the widest, by over 2 eV, so levels may lie further from one edge or both than is given, and one just inside the true gap may be missed."]}, "run_times": {"this_property": ["Our DFT code, r²SCAN single point (10 atoms, 108 k-points): 4 s on 4 vCPUs (AMD EPYC).", "Our DFT code, HSE06 single point with band energies (10 atoms, 4×4×4 k-mesh, bands at 1 k-point): 13 s on 16 vCPUs (AMD EPYC).", "Our DFT code, r²SCAN single point with band energies (10 atoms, 6×6×6 k-mesh, bands at 4 k-points): 5 s on 4 vCPUs (AMD EPYC).", "Our DFT code, r²SCAN DFPT Γ-point phonons, permittivity and Born charges with their ground state (10 atoms, 108 k-points, further k-points of its own for the field's response): 20 s on 16 vCPUs (Intel Xeon).", "pydefect, finite-size charge corrections, 32 runs: 2 to 4 s each on 4 vCPUs, summing to 85 s.", "Its runs, timed or not, include those on the perfect crystal, and the semilocal search for the defect's structures."]}}